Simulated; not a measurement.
{"formula": "YAg2SbSe4", "space_group": "P2/m", "property": "spin–orbit splittings at the band edges", "method": {"name": "r²SCAN with spin–orbit coupling", "program": "dft", "known_error": "In our tests on 11 semiconductors with no atom heavier than tellurium, r²SCAN's split-off energies were typically 5% under the measured ones (in Carrier and Wei, arXiv:cond-mat/0403409), while its gaps are usually too narrow, and its spin splittings have had only one test against measurement (Sakano et al., arXiv:1205.3005)."}, "notes": ["The bands, and so the gap, were made self-consistent with spin–orbit coupling, with no atom moved.", "The crystal has an inversion, which with time reversal keeps every level twofold, so no band's spins are split.", "Coordinates of k are in the reciprocal axes of the conventional cell.", "The remaining notes are on the crystal's structure and ground state.", "r²SCAN puts Cu's and Ag's filled d levels too high, so such a compound's gap is typically 0.6 to 1.1 eV too narrow, and can close."], "values": {"r²SCAN_gap_without_the_coupling_eV": 0.16, "r²SCAN_gap_with_the_coupling_eV": 0.14, "valence_top_at": "zone-boundary point k = (0, 0.5, 0)", "conduction_bottom_at": "zone-boundary point k = (0.5, 0, 0)", "valence_spin_splitting_meV": 0, "valence_spin_splitting_coefficient_α_eV_Å": 0, "conduction_spin_splitting_meV": 0, "conduction_spin_splitting_coefficient_α_eV_Å": 0}, "structure": {"cell": {"a": 6.921, "b": 4.123, "c": 7.187, "beta": 110.49}, "sites": [["Ag", "1a", 0, 0, 0], ["Ag", "1f", 0, 0.5, 0.5], ["Y", "1e", 0.5, 0.5, 0], ["Sb", "1g", 0.5, 0, 0.5], ["Se", "2m", 0.2535, 0, 0.7499], ["Se", "2n", 0.2481, 0.5, 0.2471]], "relaxed_in": "r²SCAN", "starting_structure": "a calculated one from the Alexandria database"}, "ground_state": {"method": "r²SCAN", "program": "dft", "energy_above_hull_meV_per_atom": 39, "magnetic_order": "none"}, "notes_on_the_results": {"notes": ["Without the coupling, neither edge is a threefold level that lies clear of the other bands, so no split-off energy is given."]}, "run_times": {"this_property": ["r²SCAN+SOC single point with band energies (8 atoms, 80 k-points, with a search for the band edges over many further k-points): 19 s on 16 vCPUs (AMD EPYC)."]}}